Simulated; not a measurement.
{"property": "migration barrier, by several methods", "host": "BN", "host_structure": "hexagonal", "defect": "interstitial Mg", "charge": 2, "unpaired_electrons": 0, "definition": "The highest point of the lowest path that was found on which the guest can travel without end in at least one direction, counted from the defect's lowest form (a form is a relaxed local minimum), at a fixed charge and spin. As for diffusion in equilibrium, the path needn't pass through that form, though a guest that starts there has to get out of it first. The guest may take a host atom's site while that atom stays beside it (within 3.3 Å for the lowest form, unless the path has a lower one, and about 4.7 Å on the way, or 0.3 Å more in the larger cell). It leaves out the energy to form the defect, and any trapping at others. That path is r²SCAN's, for travel within the (0 0 1) plane. Only this charge was tried. It needn't be the stable one at a given Fermi level.", "in_every_method": "The structures are r²SCAN's, in fixed supercells on the host's measured lattice (Wyckoff, Crystal Structures, volume 1, 1963), and the other methods' values are at those. A method shares the doubts of those that it builds on. There is no zero-point, thermal or spin–orbit term, and the two functionals have no added dispersion term. The values are for supercells with no spin polarisation, and a state with opposite moments on two parts of the defect can be lower. A charged cell has a uniform background, and no correction, which would nearly cancel in a barrier.", "check_against_measurements": "Only the two functionals were set against measurements of anything like this defect. The search can miss a lower form or path, which no later method would mend, and a measured barrier can include trapping or be along a harder direction.", "methods": [{"method": "r²SCAN", "program": "dft", "how": "Plane-wave PAW DFT, on the host's measured lattice (Wyckoff, Crystal Structures, volume 1, 1963), with the supercell fixed and all atoms free, but for one far atom in each layer, whose two coordinates along the layer were fixed to keep the layers in register. Forms were relaxed from many starts and joined by climbing-image elastic bands, in r²SCAN at 420 eV, in 128 sites with one mean-value k-point. The search then went on from its low forms and hops in 432 sites with the Γ point. In all it took 51 relaxations and 30 bands in r²SCAN. r²SCAN's barrier is from single points on the deciding structures, at 520 eV with one mean-value k-point. Those runs were made earlier, and aren't among the times below.", "known_error": "It missed 10 loosely measured barriers of interstitials, most in nitrides, by 0.43 eV on average (at worst 1.15 too low).", "barrier_eV": 0.84}, {"method": "HSE06", "program": "dft", "how": "r²SCAN's value, plus the change from r²SCAN to HSE06 in self-consistent single points, in 128 sites at 520 eV with one mean-value k-point.", "known_error": "With its own structures it did about as well as r²SCAN on those.", "barrier_eV": 0.85}, {"method": "RPA+ on r²SCAN's orbitals", "program": "dft", "how": "r²SCAN's value, plus the change from r²SCAN to exact exchange with random-phase correlation and a local short-range correction, evaluated once on r²SCAN's orbitals. That is for the whole cell of 128 sites at 500 eV, without the cores' correlation, at the one k-point (½, ½, 0).", "known_error": "It wasn't checked on this sort of defect, and was no nearer than r²SCAN to other guests' measured barriers. Another k-point moved its change by up to 0.24 eV in a test with a small gap, and by 0.03 or less in four others.", "barrier_eV": 0.79, "each_run_with_its_scf": ["15.1 minutes on 32 vCPUs, with 20 GiB", "16.2 minutes on 32 vCPUs, with 20 GiB"]}, {"method": "RPA+ on HSE06's orbitals", "program": "dft", "how": "HSE06's value, plus the change from HSE06 to exact exchange with random-phase correlation and a local short-range correction, evaluated once on HSE06's orbitals. That is for the whole cell of 128 sites at 500 eV, without the cores' correlation, at the one k-point (½, ½, 0).", "known_error": "It wasn't checked on this sort of defect, and was no nearer than r²SCAN to other guests' measured barriers. Other k-points moved its change by up to 0.05 eV in five hops in Si and Ge.", "barrier_eV": 0.79, "each_run_with_its_scf": ["18.7 minutes on 32 vCPUs, with 24 GiB", "18.4 minutes on 32 vCPUs, with 24 GiB"]}, {"method": "CCSD(T) embedded in RPA+", "program": "dft", "how": "The value in RPA+ on HSE06's orbitals, plus the change when coupled cluster with singles, doubles and perturbative triples replaces it for 64 electrons on and around 1 Mg, 7 N and 6 B, in the same cell and at the same k-point. It keeps about 8 to 11 virtual natural orbitals for each occupied one, with an MP2 correction for more. The rest of the crystal stays in RPA+.", "known_error": "It wasn't checked on this sort of defect, and was no nearer than r²SCAN to other guests' measured barriers. A larger region or more virtual orbitals moved it by up to 0.03 eV in five simple closed-shell hops.", "barrier_eV": 0.81, "each_run_with_its_scf_and_rpa": ["51.5 minutes on 32 vCPUs, with 39 GiB", "43.5 minutes on 32 vCPUs, with 40 GiB"]}], "warnings_in_those_runs": {"correlation_precision": "With these settings, the correlated method runs partly below double precision."}, "structures": {"about": "r²SCAN's places in the smaller cell, in Å, of the atoms near the change, at the minimum and then at the saddle, where like atoms are paired by nearness. The saddle needn't lie beside the minimum, so the arrows needn't show a single hop, and an atom's periodic image may be nearer to the guest than the place that is shown. A star marks CCSD(T)'s region.", "unit_cell_ang": [[2.504, 0.0, 0.0], [-1.252, 2.169, 0.0], [0.0, 0.0, 6.661]], "supercell_ang": [[10.016, 0.0, 0.0], [-5.008, 8.674, 0.0], [0.0, 0.0, 13.322]], "atoms": ["Mg* 0.00 0.00 0.00 → 0.18 1.34 -0.16", "N* 0.00 1.44 1.74 → -0.01 1.45 1.87", "B* 0.00 1.48 -1.89 → 0.00 1.45 -2.27", "N* 1.24 0.72 -1.75 → 1.25 0.72 -1.96", "N* 0.00 -1.44 -1.74 → 0.01 -1.45 -1.84", "N* -1.24 0.72 -1.74 → -1.23 0.72 -1.92", "N* 1.24 -0.72 1.74 → 1.25 -0.72 1.79", "N* -1.24 -0.72 1.75 → -1.26 -0.72 1.78", "N* 0.00 2.90 -1.82 → 0.01 2.87 -1.92", "B* -1.28 -0.74 -1.89 → -1.25 -0.75 -1.88", "B* 0.00 -1.48 1.89 → -0.01 -1.46 1.79", "B* -1.28 0.74 1.89 → -1.29 0.71 1.90", "B* 1.28 -0.74 -1.89 → 1.27 -0.76 -1.90", "B* 1.28 0.74 1.89 → 1.28 0.71 1.94", "B 0.00 2.91 1.73 → -0.01 2.94 1.90", "B 2.52 1.46 -1.73 → 2.54 1.45 -1.90", "N 2.51 1.45 1.82 → 2.50 1.45 1.79", "B 1.26 3.62 -1.76 → 1.28 3.62 -1.88", "N 1.25 3.61 1.72 → 1.24 3.62 1.78", "B -2.52 1.46 -1.73 → -2.51 1.45 -1.86", "B -1.26 3.62 -1.77 → -1.26 3.62 -1.86", "N 2.50 2.89 -1.72 → 2.52 2.89 -1.84"]}, "run_times": ["r²SCAN single point, in the DFT code, 2 runs (129 atoms): 11 to 12 s each on 16 vCPUs (AMD EPYC).", "HSE06 single point, in the DFT code, 2 runs (129 atoms): 44 to 45 s each on 16 vCPUs (AMD EPYC).", "RPA+ single point on r²SCAN's orbitals, in the DFT code, 2 runs (129 atoms): 907 to 972 s each on 32 vCPUs (AMD EPYC).", "RPA+ single point on HSE06's orbitals, in the DFT code, 2 runs (129 atoms): 1,103 to 1,125 s each on 32 vCPUs (AMD EPYC).", "CCSD(T) within RPA+ single point on HSE06's orbitals, in the DFT code, 2 runs (129 atoms): 2,609 to 3,092 s each on 32 vCPUs (AMD EPYC)."]}